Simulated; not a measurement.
{"series": "The residual resistivity of aluminides with the other element on sites of Al, about 12 for each 100 of all the crystal's sites", "what_changes": "the host", "about": "These values are gathered from the members' own records, and the series may have further members that aren't given here. A pair of members is compared in the methods that have both. The methods disagree on it if two put it in opposite orders, each by more than any stated margin, and it's otherwise too close to tell if one is within that margin. Signs are counted likewise. A percentage is null where the mean size is within the margin. Agreement between methods doesn't show that they're right.", "quantities": [{"quantity": "the residual resistivity, in µΩ·cm", "methods_and_checks": ["The Kubo–Greenwood formula on plane-wave DFT in VASP, with our own extrapolation from an added scattering rate η to none, in three random supercells of about 200 sites, with their atoms at rest after relaxations by a learned potential and then PBEsol. The cells' scatter leaves a value unsure by several per cent or more, in all the methods alike, so close members' order is unsure. We didn't calculate whether a crystal would hold so much disorder. We compared about 680 of our results with about 3 defects for each 100 sites, in PBEsol, with the dilute limit by another method and program, which they needn't match exactly. In hosts with ample carriers, about 530 defects with no spin gave a median of 0.99 times that limit, with four fifths between 0.78 and 1.22 times, and all between 0.3 and 2.5. Another 70 weak scatterers, whose limit is under 5 µΩ·cm, gave 0.8 to 2.3 times, and 34 that were run with spin 0.2 to 1.9. In semimetals and other hosts with few carriers, 46 gave 0.1 to 3.3 times. That leaves out the cases that we call unresolved and ten whose guests lay in another place, and no larger amount was compared. The functionals share these errors, so their spread is no bound on them. This method narrowly passed its lab check on crystals. r²SCAN (or PBEsol, for three with moments) was off by a factor of 1.32 on average, where our limit for passing is 1.35, against the measured residual resistivities of 21 crystals with 2 to 26% of vacancies or solutes. It gave 0.6 to 1.3 times the measured value, but 3.5 times for one nitride whose perfect crystal is unstable. It put in the right order all ten pairs that differ only in amount, and whose measured values differ by over 20%. None had interstitials or exchanged atoms, and none was of NiAl, TiN, Ru, Mo, Rh or Ir."], "members": [{"member": "Al3Nb (D022), with 12.0 for each 100 of all its sites, which is 16% of its Al sites", "note": "The perfect crystal should give zero, but gives 37 µΩ·cm in r²SCAN, 58 µΩ·cm in PBEsol and 57 µΩ·cm in LDA, as the fit can take low transitions between a crystal's own bands for scattering. But these cells' spectrum in PBEsol is flat on average up to 0.3 eV, and each method's value is within 10% of what its lowest 0.05 eV gives with no fit, so the fit probably doesn't err so here. The perfect crystal has few or slow carriers, which so few k-points sample poorly, so with few or weak defects the value may be off severalfold.", "r²SCAN": 254.0, "PBEsol": 238.0, "LDA": 236.0}, {"member": "Al3Sc (L12), with 12.0 for each 100 of all its sites, which is 16% of its Al sites", "r²SCAN": 121.0, "PBEsol": 119.0, "LDA": 121.0}, {"member": "Al3Ti (D022), with 12.0 for each 100 of all its sites, which is 16% of its Al sites", "note": "Its moments began parallel, and its electrons' spins never flip. Unaligned moments or spin–orbit coupling could raise the value. r²SCAN tends to overestimate metals' moments. It rests on only 2 of the three cells.", "PBEsol": 176.0, "r²SCAN": 196.0, "LDA": 176.0}, {"member": "Al3Zr (D023), with 12.0 for each 100 of all its sites, which is 16% of its Al sites", "r²SCAN": 166.0, "PBEsol": 160.0, "LDA": 160.0}, {"member": "CoAl (CsCl type), with 11.8 for each 100 of all its sites, which is 24% of its Al sites", "note": "Its moments began parallel, and its electrons' spins never flip. Unaligned moments or spin–orbit coupling could raise the value, perhaps severalfold, as in PBEsol one spin conducts 9 times as well as the other. r²SCAN tends to overestimate metals' moments. The methods differ by over 30%.", "PBEsol": 80.6, "r²SCAN": 49.6, "LDA": 104.0}, {"member": "CuAl (space group C2/m), with 12.0 for each 100 of all its sites, which is 24% of its Al sites", "note": "A cell changed its shape by 3%, which a film's surroundings might not allow.", "r²SCAN": 22.9, "PBEsol": 21.4, "LDA": 21.3}, {"member": "CuAl2 (θ phase), with 11.9 for each 100 of all its sites, which is 18% of its Al sites", "note": "In r²SCAN, PBEsol and LDA the cells differ so much that the value is over 15% unsure. In the relaxation up to 27% of a cell's atoms on sites moved by over 0.6 Å, so the lattice has partly rebuilt itself, and the name says only how it began. A cell changed its shape by 10%, which a film's surroundings might not allow.", "r²SCAN": 24.5, "PBEsol": 22.5, "LDA": 21.8}, {"member": "IrAl (CsCl type), with 11.8 for each 100 of all its sites, which is 24% of its Al sites", "note": "Spin–orbit coupling, which these values lack, raised the resistivity of a lone defect of their sort by 40% in our other runs. A cell changed its shape by 12%, which a film's surroundings might not allow. So it may no longer have the named structure.", "r²SCAN": 200.0, "PBEsol": 191.0, "LDA": 187.0}, {"member": "Mo3Al (A15), with 12.0 for each 100 of all its sites, which is 48% of its Al sites", "r²SCAN": 81.0, "PBEsol": 79.4, "LDA": 78.8}, {"member": "Ni2Al3 (D513), with 12.0 for each 100 of all its sites, which is 20% of its Al sites", "r²SCAN": 70.3, "PBEsol": 65.0, "LDA": 63.6}, {"member": "Ni3Al (L12), with 12.0 for each 100 of all its sites, which is 48% of its Al sites", "PBEsol": 27.6, "r²SCAN": 24.2, "LDA": 27.8}, {"member": "NiAl (CsCl type), with 11.8 for each 100 of all its sites, which is 24% of its Al sites", "note": "A cell changed its shape by 7%, which a film's surroundings might not allow. So it may no longer have the named structure.", "r²SCAN": 36.3, "PBEsol": 34.9, "LDA": 34.2}, {"member": "RhAl (CsCl type), with 11.8 for each 100 of all its sites, which is 24% of its Al sites", "note": "A cell changed its shape by 4%, which a film's surroundings might not allow.", "r²SCAN": 165.0, "PBEsol": 159.0, "LDA": 158.0}, {"member": "Ru2Al3 (Os2Al3 type), with 12.0 for each 100 of all its sites, which is 20% of its Al sites", "note": "Its moments began parallel, and its electrons' spins never flip. Unaligned moments or spin–orbit coupling could raise the value. r²SCAN tends to overestimate metals' moments. A cell changed its shape by 4%, which a film's surroundings might not allow.", "PBEsol": 252.0, "r²SCAN": 282.0, "LDA": 245.0}, {"member": "RuAl (CsCl type), with 11.8 for each 100 of all its sites, which is 24% of its Al sites", "note": "Its moments began parallel, and its electrons' spins never flip. Unaligned moments or spin–orbit coupling could raise the value. r²SCAN tends to overestimate metals' moments. ", "PBEsol": 133.0, "r²SCAN": 140.0, "LDA": 131.0}, {"member": "TiAl (L10), with 11.8 for each 100 of all its sites, which is 24% of its Al sites", "note": "These cells have no spin, though r²SCAN gives their host or guest moments in some of our other runs. So r²SCAN's value may not be for its own lowest state.", "r²SCAN": 127.0, "PBEsol": 123.0, "LDA": 122.0}], "agreement": {"margin": 2.0, "all methods": {"on_each_member's_sign": {"agree": 16, "disagree": 0}, "on_each_pair's_order": {"agree": 113, "disagree": 2, "too_close_to_tell": 5}}, "PBEsol against r²SCAN": {"on_each_member's_sign": {"agree": 16, "disagree": 0}, "on_each_pair's_order": {"agree": 114, "disagree": 1, "too_close_to_tell": 5}, "mean_difference": -4.84, "mean_absolute_difference_as_percent_of_the_mean_size": 7.5, "mean_absolute_difference_in_changes_between_members_as_percent_of_their_mean_size": 13.0}, "LDA against r²SCAN": {"on_each_member's_sign": {"agree": 16, "disagree": 0}, "on_each_pair's_order": {"agree": 113, "disagree": 2, "too_close_to_tell": 5}, "mean_difference": -4.52, "mean_absolute_difference_as_percent_of_the_mean_size": 9.6, "mean_absolute_difference_in_changes_between_members_as_percent_of_their_mean_size": 17.6}}}]}